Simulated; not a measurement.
{"formula": "ScMgPt2", "space_group": "Cmmm", "property": "plasma frequency and Fermi velocity", "method": {"name": "r²SCAN", "program": "The DFT code and BoltzTraP2 26.3.1", "known_error": "In our tests on 28 metals, its plasma frequencies missed the measured ones by 13% in the median and were mostly too high, most of all in the magnets Fe and FeSn, at 1.7 and 2.6 times the measured."}, "notes": ["BoltzTraP2 interpolated the bands from 504 irreducible k-points. The sums over the Fermi surface are at 300 K, without spin–orbit coupling. The plasma frequency is Drude's, unscreened. All electrons are taken to have one mean free path λ, which isn't calculated. Correlations that make electrons heavier are left out."], "values": {"plasma_frequency_eV": 6.33, "rms_fermi_velocity_1e5_m_per_s": 7.78, "resistivity_times_mean_free_path_1e-16_ohm_m2": 10.3, "lowest_plasma_frequency_eV": 3.09, "highest_plasma_frequency_eV": 7.72, "resistivity_times_mean_free_path_along_best_axis_1e-16_ohm_m2": 7.59, "resistivity_times_mean_free_path_along_worst_axis_1e-16_ohm_m2": 32.0}, "structure": {"cell": {"a": 6.003, "b": 6.578, "c": 3.364}, "sites": [["Sc", "2a", 0, 0, 0], ["Mg", "2b", 0.5, 0, 0], ["Pt", "4f", 0.25, 0.25, 0.5]], "relaxed_in": "r²SCAN", "starting_structure": "a calculated one from the Open Quantum Materials Database"}, "ground_state": {"method": "r²SCAN", "program": "dft", "energy_above_hull_meV_per_atom": 40, "magnetic_order": "none"}, "notes_on_the_results": {"notes": ["The plasma frequency is 7.72 eV along b, 7.14 along c and 3.09 along a, with a root mean square of 6.33. On their own k-mesh, these sums have 0.42 states per eV and atom at the Fermi level.", "The resistivity times λ is 7.59 × 10⁻¹⁶ Ω m² along c, 7.84 along b and 32.0 along a, with a harmonic mean of 10.3.", "The remaining notes are on the crystal's structure and ground state.", "The crystal lies 40 meV per atom above another structure of this formula, one from OQMD in space group P4/mmm."]}, "run_times": {"this_property": ["r²SCAN single point with band energies, 3 runs (4 atoms, 700 k-points): from 11 s (bands at 320 k-points) to 16 s (bands at 504 k-points) on 4 vCPUs (Intel Xeon), summing to 39 s.", "BoltzTraP2, band interpolation and Boltzmann transport, 2 runs (4 atoms, 4 bands): 9 s (200 irreducible k-points) and 9 s (504 irreducible k-points) on 4 vCPUs (Intel Xeon).", "Together these used 3.8 vCPU-minutes."]}}